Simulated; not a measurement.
{"formula": "Cu2MgSiS4", "space_group": "Pmn2_1", "property": "an insulator's quasiparticle gap, as photoemission measures it", "method": {"name": "G₀W₀, starting from the crystal as relaxed in r²SCAN", "program": "dft", "settings": {"start": "HSE06"}, "as_run": ["G₀W₀ from HSE06, by the DFT code, on the structure that r²SCAN relaxed in the DFT code, with the screening's full dependence on frequency and without spin–orbit coupling or phonons."], "by_quantity": ["band gap, least direct gap: G₀W₀ from HSE06"], "in_general": "One step of many-body perturbation theory corrects a starting functional's band edges for screened exchange and correlation. Excitons, phonons and spin–orbit coupling, which usually lower absorption edges, are left out. Started from r²SCAN it averaged 0.1 eV above 24 simple solids' measured gaps, and started from HSE06 0.3, scattering by 0.2. Those tests extrapolated the basis, where this calculation takes the DFT code's correction for it, and their errors needn't hold where compact d or f levels form a band edge. The DFT code calculates the quasiparticle levels. Our own scripts extrapolate them in k-points, apply the DFT code's correction for the incomplete basis, interpolate the corrections onto the crystal's denser bands, and for heavy atoms may estimate spin–orbit coupling from its effect in r²SCAN."}, "notes": ["G₀W₀ from HSE06, by the DFT code, on the structure that r²SCAN relaxed in the DFT code, with the screening's full dependence on frequency and without spin–orbit coupling or phonons."], "caution": "Some of these results are doubtful; see the notes after them.", "structure": {"cell": {"a": 7.543, "b": 6.406, "c": 6.17}, "sites": [["Cu", "4b", 0.2479, 0.1766, 0], ["Mg", "2a", 0, 0.3439, 0.4897], ["Si", "2a", 0, 0.678, 0.9919], ["S", "2a", 0, 0.3587, 0.889], ["S", "2a", 0, 0.6953, 0.3389], ["S", "4b", 0.2284, 0.8379, 0.8691]], "relaxed_in": "r²SCAN", "starting_structure": "a measured one from the Crystallography Open Database"}, "values": {"band_gap_by_G₀W₀_from_HSE06_in_eV": 3.57, "least_direct_gap_by_G₀W₀_from_HSE06_in_eV": 3.57, "excess_of_the_least_direct_gap_over_the_band_gap_by_G₀W₀_from_HSE06_in_eV": 0}, "notes_on_the_results": {"notes": ["Band gap by G₀W₀: 3.57 eV, direct, at Γ.", "In HSE06, G₀W₀'s two edge states lie 3.07 eV apart. With bare exact exchange in place of HSE06's exchange and correlation they would lie 11.1 eV apart, so screening takes back 7.6 eV. The quasiparticles' weights Z are 0.76 at the top and 0.82 at the bottom.", "Convergence: 16 k-points, with the screening and the empty bands cut off at 100 eV, give an unconverged 3.08 eV between the final edge states. Extrapolating the mesh, from 8 and 16 points, changes that by 0.00 eV. The DFT code's own correction for the incomplete basis, taken from two further runs on that finer mesh, one without it and one with it and with the program's own choice of bands and screening cutoff, changes those states' separation by +0.49 eV. The numerical error is about ±0.25 eV, mostly from the basis. That error's share from the basis isn't measured for this crystal, but is taken as 40% of the correction, and at least 0.25 eV.", "The compact d levels of Cu converge very slowly with the basis in GW, so where they form a band edge, the gap rests on the DFT code's correction for that basis, and may be off by a few tenths of an eV. Spin–orbit coupling changes r²SCAN's gap by under 0.02 eV."], "on_the_method": {"caveats": ["The compact d levels of Cu converge very slowly with the basis in GW, so where they form a band edge, the gap rests on the DFT code's correction for that basis, and may be off by a few tenths of an eV.", "The numerical error is about ±0.25 eV, mostly from the basis. That error's share from the basis isn't measured for this crystal, but is taken as 40% of the correction, and at least 0.25 eV."], "uncertainty_of_the_calculation": {"band gap": "0.25 eV"}}}, "run_times": {"this_calculation": ["G₀W₀@HSE06 quasiparticle energies with their ground state (16 atoms, 8 k-points, 753 bands, 100 eV screening cutoff): 2.5 min on 4 vCPUs (Intel Xeon).", "G₀W₀@HSE06 quasiparticle energies with their ground state (16 atoms, 16 k-points, 753 bands, 100 eV screening cutoff): 75 s on 16 vCPUs (Intel Xeon).", "G₀W₀@HSE06 quasiparticle energies without the basis correction, with their ground state (16 atoms, 16 k-points, 753 bands, 100 eV screening cutoff): 3.2 min on 4 vCPUs (Intel Xeon).", "G₀W₀@HSE06 quasiparticle energies with the basis correction, with their ground state (16 atoms, 16 k-points, 470 bands, 101 eV screening cutoff): 2.8 min on 4 vCPUs (Intel Xeon).", "r²SCAN single point with band energies (16 atoms, 36 k-points, bands at 2 k-points): 8 s on 4 vCPUs (AMD EPYC).", "r²SCAN+SOC single point with band energies (16 atoms, 36 k-points, with a search for the band edges over many further k-points): 15 s on 16 vCPUs (AMD EPYC).", "Together these used 59 vCPU-minutes."]}}